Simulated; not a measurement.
{"fragment": "Ir(acac)(CO)", "formula": "IrC6H7O3", "abbreviations": {"acac": "acetylacetonate, C5H7O2"}, "face": "Ir(111)", "about": "Part of a network of reactions for the thermal atomic layer deposition of Ir on itself. The slab was cut from the crystal at rev-vdW-DF2's lattice (a = 3.859 Å), and is 11.1 Å thick, with its lowest 67% of atoms held. In rev-vdW-DF2's tests of this slab with Cl, CO and an adatom, a finer k-mesh than the energies' moved an energy of adsorption by up to 0.02 eV (1.0%), a wider cell (where the site was the same) by 0.05 eV (2.3%), and more held layers by 0.06 eV (2.9%), where the percentages are of those energies' mean size.", "method": "Plane-wave PAW DFT. rev-vdW-DF2 made the structures and vibrations, from starts that learned potentials proposed, and r²SCAN+rVV10, optB88-vdW and RPBE are single points on those structures. optB88-vdW is close kin to rev-vdW-DF2, so their agreement shows little, and RPBE has no dispersion, so it binds large fragments too weakly. A star marks what is adsorbed. Each fragment is alone in its cell on a clean face, where a film that grows is crowded and rough. Energies are electronic, with no zero-point energy unless they say so. The slab is Ir150, with its lowest 100 atoms held, in a cell of 1.61 nm² by 30 Å, with a dipole correction. Its k-mesh is 2×2 shifted for structures and 3×3 shifted for energies, which are extrapolated from a Gaussian smearing of 0.2 eV. Each energy had a search for lower electronic states. rev-vdW-DF2's also tested for a magnet, and the other methods have spin only where it found one. Free molecules and solids were relaxed in rev-vdW-DF2 too, in cells and meshes of their own, and each method has one cutoff for them and the slab. Atoms count as bonded within 1.22 times the sum of their covalent radii plus 0.1 Å, and hollows of different stacking aren't told apart. Wavenumbers are with the slab held still, so by the reduced mass the stretch of a bond to one of its atoms is too low, by up to about half where that atom is much the lighter.", "search": "The learned potential PET-MAD relaxed 112 starts, which were made by docking it at random sites. It then tried 96 changes to the lowest. Another learned potential relaxed 144 more starts. DFT relaxed 4 of the proposed structures.", "known_errors": ["Against 9 binding energies of H, O and small molecules on Ru, Rh and Ir, derived from measurements, the mean absolute error was 0.33 eV (29% of the mean size) in rev-vdW-DF2, 0.49 (43%) in r²SCAN+rVV10, 0.33 (29%) in optB88-vdW and 0.29 (25%) in RPBE. In rev-vdW-DF2, all of them were too strong. RPBE's error is mostly that of NH₃ and two alkanes, which it binds too weakly or not at all. In rev-vdW-DF2, 7 differences between them of over 0.2 eV (0.61 on average) were 25% off, and 100% had the right sign. So rev-vdW-DF2 missed our pass mark (0.2 eV and 25%, with differences under 50% off and 85% right in sign). Trends between faces are barely tested. No measured case had a halogen, a precursor or a large ligand, or was on Mo or a compound.", "In all 26 whole reactions that were checked against tabulated enthalpies (of metal halides, carbonyls and RuO₄), all four methods put the way from the gaseous precursor to the film too far uphill, by a mean 1.6 to 1.9 eV a molecule (47% to 57% of the mean size). Their spread doesn't show this error, and how it's shared among the steps is unknown.", "A random 75 early fragments were searched again, about three times as hard and from another seed. In rev-vdW-DF2 that found a state over 0.1 eV lower (3% of a mean formation energy) in 6 of them, by at most 0.8 eV. The larger ones among them had had about 50 to 65 starts on PET-MAD, where later ones have 112."], "first_starts_that_became_something_else_on_PET-MAD": {"IrH(CH3C(O)CC(CH3)O)(CO)*": 2}, "formation_energy_eV": {"reaction": "Ir(solid) + 6 CH4(g) + 3 H2O(g) → Ir(acac)(CO)* + 11.5 H2(g)", "rev-vdW-DF2": 6.11, "r²SCAN+rVV10": 6.72, "optB88-vdW": 5.74, "RPBE": 8.16, "range": "2.42 eV, 36% of their mean size (0.98 eV without RPBE)", "signs": "agree"}, "in_rev-vdW-DF2": {"bonded": "Ir to 3 Ir; C to 1 Ir", "bonds_to_the_slab_Å": {"Ir1–Ir(s)": [2.52, 2.58, 2.71], "C16–Ir(s)": [2.0]}, "own_bonds_Å": {"C2–C6": 1.5, "Ir1–O7": 2.01, "C6–O7": 1.31, "C6–C8": 1.39, "C8–C10": 1.41, "C10–C11": 1.5, "Ir1–O15": 2.08, "C10–O15": 1.28, "Ir1–C16": 2.01, "C16–O17": 1.18}, "bader_charge_e": -0.0, "bader_charges_e": {"Ir1": 0.66, "C2": 0.02, "C6": 0.68, "O7": -1.05, "C8": -0.03, "C10": 0.76, "C11": 0.02, "O15": -1.05, "C16": 0.81, "O17": -1.07}, "work_function_eV": {"clean": 5.75, "with_it": 4.98}, "d_band_centre_of_the_bonded_atoms_when_clean_eV": -2.13, "largest_move_of_a_slab_atom_Å": 0.19, "wavenumbers_cm-1": "28 44 47 61 73 87 95 103 132 142 158 169 225 233 253 270 411 439 447 458 496 525 593 636 676 786 927 937 999 1007 1011 1014 1171 1258 1341 1345 1347 1404 1410 1426 1428 1494 1534 1808 2910 2943 2996 3014 3057 3060 3117", "poses_and_their_eV_above_it_on_the_structures_mesh": [["Ir to 3 Ir; C to 1 Ir", 0.0], ["Ir to 3 Ir; C to 1 Ir (×2)", 0.05], ["Ir to 3 Ir; O to 1 Ir; C to 1 Ir", 0.06], ["Ir to 3 Ir; O to 1 Ir; C to 1 Ir (×3)", 0.07]], "structure_Å": "Ir1 0.00 0.00 2.09; C2 -0.44 -3.89 3.85; H3 -0.53 -4.43 2.89; H4 -1.12 -4.34 4.59; H5 0.61 -4.00 4.18; C6 -0.75 -2.44 3.62; O7 0.15 -1.84 2.89; C8 -1.89 -1.86 4.14; H9 -2.58 -2.50 4.70; C10 -2.21 -0.49 4.07; C11 -3.48 0.03 4.68; H12 -3.30 1.01 5.15; H13 -4.21 0.19 3.87; H14 -3.91 -0.67 5.41; O15 -1.50 0.40 3.48; C16 0.31 1.98 2.18; O17 0.52 2.72 3.08; Ir(s) -1.31 -0.47 0.00; Ir(s) 1.54 -0.49 0.08; Ir(s) 0.11 1.92 0.19"}, "run_times": ["a search for a fragment's poses with the learned potential PET-MAD (167 atoms): 1,872 s on 16 vCPUs (AMD EPYC).", "relaxations with a learned potential, and not DFT (167 atoms): 17 s on one shared H100.", "rev-vdW-DF2 relaxation of a slab, 5 runs (150 to 167 atoms): 177 to 1,346 s each on 16 vCPUs (AMD EPYC).", "a run of the DFT code that needed more memory, 3 runs (150 to 167 atoms): 260 to 441 s each on 16 vCPUs (AMD EPYC).", "rev-vdW-DF2 single point on a slab, with a search for lower electronic states, 3 runs (150 to 167 atoms): 962 to 1,051 s each on 32 vCPUs (AMD EPYC).", "r²SCAN+rVV10 single point on a slab, with a search for lower electronic states, 2 runs (150 to 167 atoms): 475 to 1,082 s each on 16 vCPUs (AMD EPYC).", "optB88-vdW single point on a slab, with a search for lower electronic states, 2 runs (150 to 167 atoms): 189 to 326 s each on 16 vCPUs (AMD EPYC).", "RPBE single point on a slab, with a search for lower electronic states, 2 runs (150 to 167 atoms): 123 to 290 s each on 16 vCPUs (AMD EPYC).", "rev-vdW-DF2 single point on a slab, with a search for lower electronic states (150 atoms): 111 s on 16 vCPUs (AMD EPYC).", "rev-vdW-DF2 force constants of an adsorbate by finite differences in the DFT code, 3 runs (167 atoms): 2,275 to 2,719 s each on 16 vCPUs (AMD EPYC)."]}